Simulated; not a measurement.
{"formula": "Tc3Pd", "space_group": "P6_3/mmc", "property": "orbital make-up of the electronic states", "method": {"name": "r²SCAN, with Löwdin's projections of the states", "program": "our DFT code", "known_error": "In our tests on 61 crystals, our DFT code and VASP agreed within 0.05 eV on a centre and 1 point on a share nine times in ten, but another choice of orbitals often changes a share by 10 to 60% of itself, and typically moves a centre by 0.1 eV, or by 0.3 for an early metal's d and 0.7 for a metal's p."}, "notes": ["Our DFT code projects the states on free atoms' orbitals, made orthogonal by Löwdin's method, and our own script averages over energy, so counts and shares are approximate.", "A shell's centre is the mean energy of the middle 80% of its filled states, over all its element's atoms, and its marks are the means around their 10% and 90% points. Its count includes its share of the bonds, so a formally empty shell has one too.", "Energies are from the Fermi level, and states are counted down to −12 eV. A shell may have gaps between its marks, so its centre is a mean and needn't be a level. Weight in a distant band can pull a mark far out, and the centre too.", "Densities of states are of both spins, and are converged to about 5%, except beside narrow peaks and in dips. Those at the Fermi level are averaged over about 0.1 eV, so beside a steep edge they take in its tail.", "The rest of the states lies in shells that aren't named, such as most elements' outer s, or in no orbital, as between the atoms. Most metals' empty p shells aren't projected on, so their neighbours' counts and shares take in part of that weight."], "values": {"filled_shells": {"Tc 4d": {"electrons_per_atom": 6.0, "centre_eV": -3.05, "lower_mark_eV": -5.7, "upper_mark_eV": -0.9}, "Pd 4d": {"electrons_per_atom": 9.1, "centre_eV": -4.2, "lower_mark_eV": -5.8, "upper_mark_eV": -2.0}}, "states_at_the_fermi_level_per_eV_per_atom": 0.39, "mean_states_per_eV_per_atom_in_ranges_from_the_fermi_level": {"−1.5 to 0 eV": 0.77, "−0.3 to 0 eV": 0.41, "0 to 0.3 eV": 0.51, "0 to 1.5 eV": 1.12}, "shares_at_the_fermi_level_percent": {"Tc 4d": 80, "Pd 4d": 7, "the rest": 13}, "states_at_the_fermi_level_per_eV_per_atom_of_its_element": {"Tc 4d": 0.42, "Pd 4d": 0.11}}, "structure": {"cell": {"a": 5.499, "c": 4.36}, "sites": [["Tc", "6h", 0.8423, 0.6846, 0.25], ["Pd", "2c", "1/3", "2/3", 0.25]], "relaxed_in": "r²SCAN", "starting_structure": "a calculated one from the Materials Project"}, "ground_state": {"method": "r²SCAN", "program": "our DFT code", "energy_above_hull_meV_per_atom": 0, "magnetic_order": "none"}, "notes_on_the_results": {"notes": ["Within 1.5 eV of the Fermi level the density of states, per eV and atom and averaged over about 0.1 eV, is highest (2.20) at +1.30 eV. Within 1.5 eV of the Fermi level it is lowest (0.34) at −0.30 eV."]}, "run_times": {"this_property": ["Our DFT code, r²SCAN single point with density of states (8 atoms, 8×8×8 k-mesh, 2,940-point k-mesh for the density of states): 58 s on 4 vCPUs (Intel Xeon)."]}}